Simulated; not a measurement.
{"formula": "Sr2Cu4Ga3Sn", "space_group": "P-4m2", "property": "Mössbauer parameters", "of": {"nucleus": "119Sn"}, "method": {"name": "r²SCAN", "program": "dft", "known_error": "In our tests its isomer shifts missed 27 measured ones by 0.12 mm/s on average, and its splittings were typically a quarter off, and too large for tin(II)."}, "notes": ["The parameters are for atoms at rest. Velocities are for the γ ray of 23.87 keV. The splitting has the sign of eQVzz, for the excited level's tabulated quadrupole moment Q of −132 mb (Stone, IAEA, INDC(NDS)-0833, 2021).", "The isomer shift is against CaSnO₃ or SnO₂, from the density at the nucleus by a straight line that is fitted to the measured shifts of 27 sites. How well it ranks similar crystals hasn't been tested.", "Spin–orbit coupling is left out, which can move the gradients at and beside Sn. In our tests it moved some heavy elements' by next to nothing, and Bi's in Bi₂Se₃ by over half."], "structure": {"cell": {"a": 4.346, "c": 10.336}, "sites": [["Sr", "2g", 0, 0.5, 0.2402], ["Cu", "1a", 0, 0, 0], ["Cu", "1b", 0.5, 0.5, 0], ["Cu", "2g", 0, 0.5, 0.6432], ["Ga", "1c", 0.5, 0.5, 0.5], ["Ga", "2g", 0, 0.5, 0.8876], ["Sn", "1d", 0, 0, 0.5]], "relaxed_in": "r²SCAN", "starting_structure": "a calculated one from the Alexandria database"}, "values": {"sites": {"Sn": {"isomer_shift_mm_per_s": 1.88, "quadrupole_splitting_mm_per_s": 1.2, "Vzz_1e21_V_per_m2": -14.5, "asymmetry": 0, "Vzz_axis": "along c"}}}, "ground_state": {"method": "r²SCAN", "program": "dft", "energy_above_hull_meV_per_atom": 80, "magnetic_order": "none"}, "notes_on_the_results": {"notes": ["By Löwdin's projections, Sn's valence shell holds 1.34 s and 2.90 p electrons, of which the p orbital along the axis of Vzz holds 1.12 electrons, and the two across it 0.89 each on average. These counts move charge from anions to cations, so they compare only between sites with like neighbours, and to about 0.03 electron. In our tests such counts followed large changes of a gradient, but not always those of about 10%. In a few test crystals an s electron was worth about +3.6 mm/s of shift, and a p electron −0.4."]}, "run_times": {"this_property": ["r²SCAN single point with electric field gradients (10 atoms, 2,000 k-points): 36 s on 16 vCPUs (AMD EPYC).", "r²SCAN single point with electric field gradients (10 atoms, 968 k-points): 69 s on 4 vCPUs (AMD EPYC).", "r²SCAN single point (10 atoms, 432 k-points): 57 s on 4 vCPUs (AMD EPYC).", "Together these used 18 vCPU-minutes."]}}